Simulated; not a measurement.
{"formula": "YRu4Sn6", "space_group": "I-42m", "property": "surface energy and work function", "of": {"face": "(1 0 1)", "terminations": ["Ru, with Sn at 0.37 Å beneath it as cut", "Ru, with Sn at 0.73 Å beneath it as cut"]}, "method": {"name": "r²SCAN on a slab", "program": "dft", "known_error": "In our r²SCAN tests, work functions were 0.2 eV too low on average and up to 0.7 (37 faces of 16 crystals), and five elements' mean surface energies within 21% of measurement; compounds' are untested."}, "notes": ["The surface stress is rough: in our test on one face of a metal, it went from 0.8 to 1.9 N/m with the mesh and the thickness.", "The cut breaks 14.6 Ru–Sn (2.65 to 2.78 Å), 7.3 Y–Sn (3.34 to 3.75 Å), 4.9 Ru–Ru (2.83 Å), 4.9 Sn–Sn (3.24 Å) and 2.4 Y–Ru (3.25 Å) bonds per nm², for the two new faces together.", "The slab's two sides differ, so its energy and stress are their means, and any pair of numbers is in the order of the terminations.", "The slab is bare and stoichiometric. A learned potential (PET-OMat) chose its cut and starting positions, from which r²SCAN relaxed it, with its middle held. A reconstruction may have been missed, and no other thickness was tried.", "The values leave out spin–orbit coupling."], "values": {"mean_surface_energy_J_per_m2": 1.53, "work_function_eV": [4.48, 3.87], "mean_tensile_surface_stress_averaged_over_directions_N_per_m": 0.1, "outer_atoms_move_out_from_slab_middle_A": [{"Ru": -0.33}, {"Ru": -0.19}]}, "structure": {"cell": {"a": 6.865, "c": 9.802}, "sites": [["Y", "2a", 0, 0, 0], ["Ru", "8i", 0.1743, 0.1743, 0.4227], ["Sn", "4c", 0, 0.5, 0], ["Sn", "8i", 0.1743, 0.1743, 0.7063]], "relaxed_in": "r²SCAN", "starting_structure": "a calculated one from the Materials Project", "slab": {"atoms": 22, "thickness_A": 11.2, "surface_cell": {"a": 6.87, "b": 6.9, "gamma": 119.8}}}, "ground_state": {"method": "r²SCAN", "program": "dft", "energy_above_hull_meV_per_atom": 0, "magnetic_order": "none"}, "notes_on_the_results": {"notes": ["Another cut of this face gives 1.53 J/m², as the mean of its two sides.", "Another cut of this face gives 1.54 J/m²."]}, "run_times": {"this_property": ["The learned potential PET-OMat, first guess at the structure, which DFT may not use (11 atoms): 11 s on 4 vCPUs (Intel Xeon).", "The learned potential PET-OMat, screening and relaxations of candidate slabs, 3 runs (at most 112 atoms): from 55 s (1 face) to 6.8 min (12 faces) on 16 vCPUs (AMD EPYC), summing to 8.7 min.", "r²SCAN relaxation in a fixed cell, 5 runs (cell with vacuum): from 83 s (33 atoms, 36 k-points, 8 steps) to 5.0 min (44 atoms, 24 k-points, 7 steps) on 16 vCPUs (AMD EPYC), summing to 14 min.", "r²SCAN single point, 10 runs: from 42 s (33 atoms, 64 k-points, cell with vacuum) to 3.3 min (22 atoms, 480 k-points) on 16 vCPUs (AMD EPYC), summing to 18 min.", "Together these used 11 vCPU-hours.", "These runs were for 5 cuts of its faces together."]}}